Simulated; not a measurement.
{"formula": "Ba3Ga4O9", "space_group": "P-1", "property": "band gap under pressure", "method": {"name": "r²SCAN, from cells of slightly less and more volume with the shape and atoms relaxed, at 0 K", "program": "dft", "known_error": "In our tests of r²SCAN on nine mostly stiff crystals without moments, the gap's dE/d ln V was on average 1.0 eV from the measured one and its dE/dP 7 meV per GPa, though a soft crystal's error per GPa can be many times that."}, "notes": ["The remaining notes are on the crystal's structure and ground state.", "The gap in r²SCAN is typically 20 to 30% too narrow, by our tests."], "values": {"gap_slope_with_pressure_meV_per_GPa": 25.9, "gap_slope_with_log_volume_eV": -1.94, "least_direct_gap_slope_with_log_volume_eV": -1.87, "hydrostatic_bulk_modulus_GPa": 75.2}, "structure": {"cell": {"a": 7.036, "b": 8.292, "c": 9.959, "alpha": 85.29, "beta": 73.96, "gamma": 73.74}, "sites": [["Ba", "2i", 0.053, 0.0558, 0.1884], ["Ba", "2i", 0.1789, 0.5629, 0.1584], ["Ba", "2i", 0.2962, 0.2181, 0.4654], ["Ga", "2i", 0.2592, 0.7321, 0.433], ["Ga", "2i", 0.3325, 0.5581, 0.7288], ["Ga", "2i", 0.407, 0.1803, 0.8032], ["Ga", "2i", 0.4356, 0.8171, 0.9127], ["O", "2i", 0.0348, 0.7996, 0.3651], ["O", "2i", 0.1925, 0.7173, 0.6246], ["O", "2i", 0.2211, 0.3786, 0.7754], ["O", "2i", 0.2638, 0.0286, 0.8887], ["O", "2i", 0.2846, 0.6718, 0.8927], ["O", "2i", 0.3048, 0.235, 0.1973], ["O", "2i", 0.3912, 0.5146, 0.361], ["O", "2i", 0.4122, 0.7927, 0.1027], ["O", "2i", 0.428, 0.8799, 0.3788]], "relaxed_in": "r²SCAN", "starting_structure": "a calculated one from the Materials Project"}, "ground_state": {"method": "r²SCAN", "program": "dft", "energy_above_hull_meV_per_atom": 0, "band_gap_eV": 3.62, "magnetic_order": "none"}, "notes_on_the_results": {"notes": ["With 2% less and more volume (steps of 0.02 in ln V), and the shape and atoms relaxed, the pressure changes by +1.55 and −1.46 GPa, which is a bulk modulus of 75.2 GPa. Each 1% of volume changes a by 0.36%, b by 0.34% and c by 0.34%, and the angles too.", "The r²SCAN gap changes by +36 meV when squeezed and by −42 meV when stretched, so dE/d ln V is −1.94 eV and dE/dP is 25.9 meV per GPa.", "The least direct gap changes by +35 meV when squeezed and by −39 meV when stretched, so its dE/d ln V is −1.87 eV and its dE/dP is 24.8 meV per GPa."]}, "run_times": {"this_property": ["r²SCAN relaxation in a fixed cell, 11 runs (32 atoms, 90 k-points): from 51 s (4 steps) to 1.7 min (6 steps) on 16 vCPUs (AMD EPYC), summing to 14 min.", "r²SCAN single point with band energies, 3 runs (32 atoms, 18 k-points): from 18 s (bands at 41 k-points) to 22 s (bands at 49 k-points) on 16 vCPUs (AMD EPYC), summing to 61 s.", "Together these used 3.9 vCPU-hours."]}}